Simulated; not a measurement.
{"formula": "LaCu3Si", "space_group": "Cmcm", "property": "relaxed structure and formation energy", "method": {"name": "r²SCAN", "program": "dft", "known_error": "On alloys and other crystals with few anions or none in our tests, it missed measured formation enthalpies by 0.05 eV per atom and volumes by 1.5% on average. Its competing phases and elements may have used any of our builds. Put on one zero, their energies agreed within 0.13 meV per atom in nine of ten, but about one magnetic run in fifty ended in another state."}, "notes": ["A learned potential took the relaxation's first steps, and DFT finished it. No distortion of lower symmetry was looked for, except any that an order of spins or orbitals brings, so the crystal may be unstable against one.", "The hull is built from a list of measured and predicted phases of these elements, in the same method. Most of those were relaxed by a learned potential and then loosely by DFT, which in a few left the potential's cell as it was.", "In our tests the cohesive energies of 22 transition metals missed by 0.4 eV per atom on average, and a compound carries its elements' errors in proportion.", "The states at the Fermi level are averaged over about 0.1 eV.", "A label such as Cu1 counts that element's sites, in the structure's order.", "The formation energy is relative to double hcp La, fcc Cu and diamond Si."], "structure": {"cell": {"a": 6.132, "b": 9.473, "c": 5.919}, "sites": [["La", "4c", 0, 0.234, 0.25], ["Cu", "4c", 0, 0.8918, 0.25], ["Cu", "8e", 0.2868, 0, 0], ["Si", "4c", 0, 0.6425, 0.25]], "relaxed_in": "r²SCAN", "before_relaxation": {"source": "a calculated one from the Alexandria database", "space_group": "Cmcm", "cell": {"a": 6.158, "b": 9.6, "c": 5.914}, "sites": [["La", "4c", 0, 0.2334, 0.25], ["Cu", "4c", 0, 0.8903, 0.25], ["Cu", "8e", 0.2871, 0, 0], ["Si", "4c", 0, 0.6434, 0.25]]}}, "values": {"formation_energy_eV_per_atom": -0.354, "energy_above_hull_meV_per_atom": 55, "cohesive_energy_eV_per_atom": 4.41, "band_gap_eV": 0.0, "states_at_fermi_level_per_eV_per_atom": 0.45, "unenhanced_sommerfeld_coefficient_mJ_per_K2_per_mol_of_atoms": 1.05, "density_g_per_cm3": 6.91, "volume_Å3_per_atom": 17.19, "magnetic_order": "none", "dimensions_of_bonding": 3, "is_polar": false, "nearest_neighbours_Å": {"Cu–Si": 2.36, "La–Si": 3.18}, "neighbours": {"La": "4 Si (2 at 3.18 and 2 at 3.19 Å) and 13 Cu at 3.19 to 3.41 Å", "Cu1": "1 Si at 2.36 Å, 4 Cu at 2.52 Å and 5 La (2 at 3.19, 1 at 3.24 and 2 at 3.41 Å)", "Cu2": "2 Si at 2.39 Å, 5 Cu (2 at 2.52, 1 at 2.61 and 2 at 2.96 Å) and 4 La (2 at 3.19 and 2 at 3.20 Å)", "Si": "5 Cu (1 at 2.36 and 4 at 2.39 Å) and 4 La (2 at 3.18 and 2 at 3.19 Å)"}, "lowest_mixture_of_other_formulas": [{"formula": "LaCu13", "space_group": "Fm-3c", "share_of_atoms": 0.431, "formation_energy_eV_per_atom": -0.077, "structure_is_from": "the Materials Project"}, {"formula": "La3Cu4Si4", "space_group": "Immm", "share_of_atoms": 0.339, "formation_energy_eV_per_atom": -0.652, "structure_is_from": "Alexandria"}, {"formula": "LaCuSi", "space_group": "P6_3/mmc", "share_of_atoms": 0.231, "formation_energy_eV_per_atom": -0.669, "structure_is_from": "the Materials Project"}], "energy_above_that_mixture_meV_per_atom": 55}, "notes_on_the_results": {"notes": ["Another structure of this formula, one from Alexandria in space group Fmm2, lies 1 meV per atom above the crystal, which counts as a tie, and has nearly the same volume.", "No lower state came from starting with parallel or opposed spins."]}, "run_times": {"relaxation_and_ground_state": ["The learned potential PET-MAD, first guess at the structure, which DFT may not use (10 atoms): 12 s on 4 vCPUs (AMD EPYC).", "r²SCAN single point, 8 runs (10 atoms): from 19 s (60 k-points, spin-polarised) to 45 s (192 k-points, spin-polarised, light settings) on 4 vCPUs (Intel Xeon), summing to 3.9 min.", "r²SCAN single point, 4 runs (20 atoms, spin-polarised, light settings): from 21 s (96 k-points) to 36 s (108 k-points) on 16 vCPUs (Intel Xeon), summing to 1.8 min.", "r²SCAN relaxation (10 atoms, 240 k-points, 6 steps): 13 s on 16 vCPUs (Intel Xeon).", "r²SCAN single point with band energies (10 atoms, 300 k-points, bands at 231 k-points): 26 s on 16 vCPUs (Intel Xeon).", "Together these used 55 vCPU-minutes."]}}